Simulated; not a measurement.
{"formula": "Sr2ZrO4", "space_group": "Pbam", "property": "point defect", "of": {"defect": "F on O's site", "site": ["O", "4g", 0.2146, 0.0458, 0]}, "method": {"name": "r²SCAN supercell at one k-point, searched from several starting structures in PBEsol, relaxed in VASP, given its energies by single points in our DFT code, corrected for its size, and set against HSE06's band edges", "program": "VASP 6.6.1 for the supercells' structures, with our DFT code for their energies, our DFT code for the band edges and the permittivity, and pydefect 0.10.1 for the correction", "known_error": "Twenty donors' levels were 0.15 eV from measured ones on average, but the seven deeper than 0.1 eV were 0.4 off and the worst 1.4; formation energies were 0.5 eV off for Schottky and Frenkel pairs, nearly all in halides, and a like calculation of neutral oxygen vacancies was 0.8 eV off. All those tests but the oxygen vacancies' had VASP's energies for the supercells, and not our DFT code's. The cells weren't relaxed again in our DFT code, which would usually change the energies only slightly. A capture's relaxation and emission peak are more sensitive to that."}, "notes": ["Charges from +1 to −1 were calculated, in a supercell of 84 atoms whose images lie 11.8 Å apart. There, at one mean-value k-point, away from Γ, VASP relaxed twelve defect structures with PBEsol, and then, with r²SCAN, the best at each charge that the defect held. A relaxation stops, often at its first step in the second functional, once it is predicted to gain under 4 meV more in the first or 8 meV in the second, and that gain is counted. One that runs out of steps may have up to 50 meV left. The size correction (after Kumagai and Oba) uses a static permittivity of 12 to 50 by axis. Of two sites it is on the one that is lowest at a charge of +1, by 0.02 eV in PBEsol. Its other charges were started only there, and on another site its levels may differ.", "The remaining notes are on the crystal's structure and ground state.", "The gap in r²SCAN is typically 20 to 30% too narrow, by our tests."], "caution": "Some of these results are doubtful; see the notes after them.", "values": {"host_band_gap_eV": 5.11, "stable_charges": [1, 0], "further_charges_may_be_stable": true, "transition_levels": [{"charges": "+1/0", "above_valence_band_eV": 4.53, "below_conduction_band_eV": 0.58, "kind": "electron localised at the defect"}], "formation_energy_with_fermi_level_at_valence_band_top_eV": {"+1": -3.67, "0": 0.86, "-1": 6.03}, "formation_energy_with_fermi_level_in_mid_gap_eV": -1.11, "growth_for_these_energies": {"favours_the_defect": "most", "chemical_potentials_from_elements_at_0_K_eV": {"F": -6.36, "O": -5.95}, "in_equilibrium_with": ["the phases into which the crystal would decompose, in its place", "elemental Sr", "solid SrO from the Materials Project", "solid SrF₂ from the Materials Project"]}, "unpaired_electrons": {"+1": 0, "0": 1}, "capture_of_a_carrier": {"charge_before": 0, "captures": "hole", "zero_phonon_line_eV": 4.53, "relaxation_energy_eV": 1.16, "mean_phonon_energy_meV": 59, "huang_rhys_factor": 19.7, "classical_barrier_to_nonradiative_capture_eV": 2.46, "emission_peak_if_radiative_eV": 3.37, "emission_width_at_300_K_eV": 0.68}}, "structure": {"cell": {"a": 6.052, "b": 10.252, "c": 3.381}, "sites": [["Sr", "4g", 0.0669, 0.3204, 0], ["Zr", "2b", 0, 0, 0.5], ["O", "4g", 0.2146, 0.0458, 0], ["O", "4h", 0.1322, 0.8139, 0.5]], "relaxed_in": "r²SCAN", "starting_structure": "a calculated one from the Open Quantum Materials Database"}, "ground_state": {"method": "r²SCAN", "program": "our DFT code", "energy_above_hull_meV_per_atom": 30, "magnetic_order": "none"}, "notes_on_the_results": {"notes": ["Aligned by the mean electrostatic potential, HSE06's valence-band top lies 0.75 eV below r²SCAN's, and its conduction-band bottom 0.30 eV above r²SCAN's, whose gap is 4.06 eV with the supercell's settings. Unless it is said below, a deep level stays put while those edges move, so its depth changes by that edge's shift.", "The formation energies and levels are from single points in our DFT code with r²SCAN, at the same k-point, on the structures that VASP relaxed: the perfect cell's and the defect's at charges of +1, 0 and −1, and also as the trapped electron distorts it. The elements' energies are our DFT code's too, as the chemical potentials are. The structures, the spins, the orbitals that decide which states count and the relaxation that follows a capture are VASP's. So are r²SCAN's own gap and band edges above, and the energy by which the perfect crystal traps a carrier, which therefore compares only roughly with the energies here.", "At the level (+1/0) the electron is localised on a single Zr (one with 1 F and 5 O neighbours). Its energy is taken from the orbital that it fills, in the distorted cell with that orbital empty, since r²SCAN would spread it out, and moves with the conduction-band bottom from r²SCAN to HSE06. It isn't known whether the defect can turn negative, since no starting structure put a second electron into the first one's distortion.", "At a charge of +1, it has 2 Zr at 2.46 Å, 3 Sr at 2.52 to 3.02 Å and 3 O at 2.83 to 2.97 Å, where O had 2 Zr at 2.18 Å, 3 Sr at 2.54 to 2.95 Å and 3 O at 2.76 to 2.96 Å. At a charge of 0 the defect has the localised electron. 69% of its orbital is on one Zr, with 6% on one O nearby. The Zr's 5 bonds to O, of 2.02 to 2.19 Å, change by between −0.01 and +0.18 Å, and its bond to F, of 2.47 Å, lengthens by 0.13 Å.", "At a charge of −1 it or the atoms near it can rearrange, but the best such structure that was found misses being stable by 0.05 eV where it comes nearest: it has 1 Zr at 2.43 Å, 4 Sr at 2.45 to 2.62 Å and 4 O at 2.48 to 2.96 Å, where O had 2 Zr at 2.18 Å and 2 Sr at 2.54 to 2.66 Å (of which 1 Zr is now 4.22 Å away), and lies 2.0 Å off the site.", "These energies put the crystal 30 meV per atom above its competing phases of other formulas, which is within the functional's error, so it is taken as level with them, which narrows the chemical potentials' range or fixes them.", "At a charge of 0 the defect can capture a hole from the valence-band top, which frees 4.53 eV. The atoms then move, by 2.0 amu^½ Å in mass-weighted distance, and give 1.16 eV to phonons, so the emission peaks at 3.37 eV. Of that relaxation, 0.38 eV is the correction for the cell's size, mostly for the ions' polarisation beyond it. The motion and its forces are only those within the cell. By the forces that set off that motion, the phonons' mean energy is 59 meV, and so the Huang–Rhys factor is 20. That makes the band 0.61 eV wide at half its height in the cold, and 0.68 eV at 300 K. The two states' parabolas cross 2.5 eV up, which is the classical barrier to capture without light. Any error in HSE06's gap passes into these energies. Stiff modes rule the phonons' mean energy, so the Huang–Rhys factor is a lower bound. The hole is taken from its band's edge, though by this method it first traps itself in this crystal, by 0.61 eV, which would lower the zero-phonon line by as much. In our tests in GaN, this method's emission peaks were 0.15 to 0.9 eV too low.", "At a charge of −1 the extra electrons spread widely from each of the search's usual starting structures that settled in PBEsol, whose conduction band lies too low. So four distorted starting structures were relaxed again at a k-point where that band lies 0.50 eV higher. The lowest structure that kept those electrons localised was relaxed in r²SCAN at the usual k-point, and kept them there too.", "By this method an electron also traps itself in the perfect crystal, by 0.30 eV, so no more than the rest of its depth binds it to the defect.", "F₂ and O₂ are taken as no richer than at 1000 K and 1 bar, and all else is at 0 K. With the Fermi level less than 3.67 eV above the valence-band top its energy is below zero, so it would form until it had pushed the Fermi level back.", "Only the nearest neighbours are listed, so longer bonds may be left out. HSE06 often makes so wide a gap too narrow, by a few tenths of an eV or, in the widest, by over 2 eV, so levels may lie further from one edge or both than is given, and one just inside the true gap may be missed. The edges' error also passes into the formation energies of charged states, and of those with a shallow or localised carrier.", "The remaining notes are on the crystal's structure and ground state.", "Another structure of this formula, one built by analogy in space group P4_2/ncm, lies 15 meV per atom below the crystal."]}, "run_times": {"this_property": ["Our DFT code, r²SCAN single point (14 atoms, 48 k-points): 11 s on 4 vCPUs (AMD EPYC).", "Our DFT code, HSE06 single point with band energies (14 atoms, 30 k-points, bands at 3 k-points): 43 s on 16 vCPUs (AMD EPYC).", "Our DFT code, r²SCAN single point with band energies (14 atoms, 135 k-points, bands at 4 k-points): 17 s on 4 vCPUs (AMD EPYC).", "Our DFT code, r²SCAN DFPT Γ-point phonons, permittivity and Born charges with their ground state (14 atoms, 48 k-points, further k-points of its own for the field's response): 21 s on 16 vCPUs (AMD EPYC).", "pydefect, finite-size charge corrections, 16 runs: 2 to 4 s each on 4 vCPUs (AMD EPYC), summing to 50 s.", "Our DFT code, r²SCAN single point, 5 runs (84 atoms, 1 k-point): from 61 s (charged cell) to 4.0 min (spin-polarised) on 4 vCPUs (Intel Xeon), summing to 9.9 min.", "Our DFT code, r²SCAN single point with band energies (14 atoms, 135 k-points, bands at 16 k-points): 70 s on 4 vCPUs (Intel Xeon).", "Its runs, timed or not, include those on the perfect crystal, and any on an element, but not those behind its hull of competing phases."]}}